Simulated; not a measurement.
{"material": "amorphous Ta₁O₁.₈₂N₀.₄₅ on Si", "family": "amorphous insulators on silicon, germanium and other cubic channels", "design": {"channel": "Si", "host": "Ta", "guest": null, "share": 0.1, "nitrogen": 0.2}, "what": "one periodic stack of amorphous Ta₁O₁.₈₂N₀.₄₅ and Si(001), with two interfaces", "formula": "Ta34N18O74Si88", "method": "A stack is periodic, with two abrupt interfaces on Si(001), and has no native oxide, interlayer, hydrogen or fixed charge. The insulator has just enough extra anions to take the electrons of the faces' cut bonds. The insulator was melted and quenched between the faces by the learned potential PET-MAD, with every mass set to 25 u, under restraints that keep the channel whole, its back bonds free of anions, the anions apart and the film unpolarised. Then r²SCAN relaxed it for up to about eight steps at one k-point, with the channel's inner planes held, and lined up the two sides by the potentials at their atoms. The insulator's edges are medians over 6 cells of the glass alone, which PET-MAD quenched and r²SCAN relaxed. They are from PBE0 with 1/ε∞ of exact exchange, in one snapshot of PET-MAD's zero-point and 300 K vibrations. The channel's edges are HSE06's at r²SCAN's lattice, with the valence edge raised as spin–orbit coupling raises r²SCAN's. The code is our DFT code, but for the channel's lattice and spin–orbit shift and the glass's ε∞, which are VASP's.", "check_against_measurements": {"summary": "This method failed its check, against internal photoemission from one group on 12 channels and photoemission from seven groups on silicon. Between channels, a change in the insulator's conduction edge over the channel's valence edge was 0.68 eV off (root mean square), where 0.5 was allowed and predicting no change gives 0.70. A change of insulator was 0.69 eV off for electrons, against 0.64, and 0.87 for holes, against 0.92. Without silica, both were about twice as far off as predicting no change. Against internal photoemission, the conduction edges of insulators other than silica lay 0.5 eV too low on silicon, on average, and 0.5 eV too high on germanium. Barriers for holes were 0.7 eV too high on average, and Al₂O₃'s and HfO₂'s on silicon 0.9 to 2.3 eV too high. Nine of the alloy channels weren't compared, SiGe among them. The channel's gap, which the barrier for electrons subtracts, is unchecked, as are the density, the permittivity and the bonds.", "properties": {}}, "caveats": ["The potential feels no long-range field, and it sets where the ions near the interface end up, and so the interface's dipole. Melting eight pairs again in r²SCAN moved their mean barriers by up to 0.7 eV, and the standard errors leave that out.", "A stack has a gap if r²SCAN gives it over 0.3 eV at its one k-point. The others are averaged in, and the mean is unsound if they are the majority.", "By our own rule, a cell is partly crystallised if its cations' strongest Bragg peak is over half a perfect crystal's. Glassy ones have 0.15 to 0.4 of it, and some lie between.", "The hybrid's gaps of these glasses can miss those of real films by about 2 eV either way. Silica's is 9.9 eV against a measured 8.9 (Afanas'ev and Stesmans, 2000)."], "against_photoemission": "This very pair wasn't compared. In the check's Ta₂O₅ on Si, the barrier for holes is 0.53 eV above one group's measured value. Nitrogen moves the valence edge, and this design may miss by another amount.", "this_stack": {"electron_barrier_ev": 0.511, "hole_barrier_ev": 2.546, "r2scan_gap_at_one_k_point_ev": 0.575}, "mean_of_all_stacks": {"electron_barrier_ev": 0.423, "hole_barrier_ev": 2.636, "percent_with_a_gap": 70.0}, "partly_crystallised": false, "strongest_bragg_peak_of_the_cations": 0.322, "mean_atom_of_the_channel_faces": {"bonds_to_insulator_anions": 2.0, "bonds_to_insulator_cations": 0.0, "bonds_along_the_face": 0.0, "share_with_under_four_bonds": 0.0}, "largest_force_left_ev_angstrom": 0.078, "quench_ps": 13.8, "structure_from_learned_potential": {"lattice_angstrom": [[10.88, 0.0, 0.0], [0.0, 10.88, 0.0], [0.0, 0.0, 30.951]], "sites_fractional": [["Si", 0.9705, 0.967, 0.444], ["Si", 0.2713, 0.2693, 0.4351], ["Si", 0.9817, 0.4775, 0.4379], ["Si", 0.2681, 0.775, 0.4388], ["Si", 0.4757, 0.9791, 0.4418], ["Si", 0.7754, 0.2714, 0.4427], ["Si", 0.4764, 0.4746, 0.438], ["Si", 0.771, 0.7667, 0.4427], ["Si", 0.1223, 0.372, 0.3939], ["Si", 0.3764, 0.1203, 0.3951], ["Si", 0.1208, 0.878, 0.3968], ["Si", 0.3741, 0.6262, 0.3967], ["Si", 0.6282, 0.3711, 0.3973], ["Si", 0.8781, 0.1239, 0.3988], ["Si", 0.6261, 0.8738, 0.3989], ["Si", 0.875, 0.6267, 0.3965], ["Si", 0.9982, 0.2449, 0.3516], ["Si", 0.2468, 0.9998, 0.3518], ["Si", 0.001, 0.7491, 0.3522], ["Si", 0.2485, 0.5021, 0.3519], ["Si", 0.5024, 0.2484, 0.3521], ["Si", 0.7486, 0.0019, 0.3539], ["Si", 0.502, 0.7506, 0.3529], ["Si", 0.7496, 0.5003, 0.3527], ["Si", 0.125, 0.125, 0.3076], ["Si", 0.375, 0.375, 0.3076], ["Si", 0.125, 0.625, 0.3076], ["Si", 0.375, 0.875, 0.3076], ["Si", 0.625, 0.125, 0.3076], ["Si", 0.875, 0.375, 0.3076], ["Si", 0.625, 0.625, 0.3076], ["Si", 0.875, 0.875, 0.3076], ["Si", 0.0, 0.0, 0.2636], ["Si", 0.25, 0.25, 0.2636], ["Si", 0.0, 0.5, 0.2636], ["Si", 0.25, 0.75, 0.2636], ["Si", 0.5, 0.0, 0.2636], ["Si", 0.75, 0.25, 0.2636], ["Si", 0.5, 0.5, 0.2636], ["Si", 0.75, 0.75, 0.2636], ["Si", 0.125, 0.375, 0.2197], ["Si", 0.375, 0.125, 0.2197], ["Si", 0.125, 0.875, 0.2197], ["Si", 0.375, 0.625, 0.2197], ["Si", 0.625, 0.375, 0.2197], ["Si", 0.875, 0.125, 0.2197], ["Si", 0.625, 0.875, 0.2197], ["Si", 0.875, 0.625, 0.2197], ["Si", 0.0, 0.25, 0.1758], ["Si", 0.25, 0.0, 0.1758], ["Si", 0.0, 0.75, 0.1758], ["Si", 0.25, 0.5, 0.1758], ["Si", 0.5, 0.25, 0.1758], ["Si", 0.75, 0.0, 0.1758], ["Si", 0.5, 0.75, 0.1758], ["Si", 0.75, 0.5, 0.1758], ["Si", 0.125, 0.125, 0.1318], ["Si", 0.375, 0.375, 0.1318], ["Si", 0.125, 0.625, 0.1318], ["Si", 0.375, 0.875, 0.1318], ["Si", 0.625, 0.125, 0.1318], ["Si", 0.875, 0.375, 0.1318], ["Si", 0.625, 0.625, 0.1318], ["Si", 0.875, 0.875, 0.1318], ["Si", 0.002, 0.0019, 0.0874], ["Si", 0.2508, 0.2452, 0.0872], ["Si", 0.003, 0.4992, 0.0874], ["Si", 0.249, 0.7467, 0.0904], ["Si", 0.501, 0.0062, 0.0884], ["Si", 0.7454, 0.2515, 0.0864], ["Si", 0.5033, 0.5006, 0.0871], ["Si", 0.7468, 0.7504, 0.087], ["Si", 0.1248, 0.3673, 0.0435], ["Si", 0.3786, 0.1241, 0.0418], ["Si", 0.1328, 0.8718, 0.0465], ["Si", 0.3746, 0.6292, 0.0466], ["Si", 0.6239, 0.3779, 0.0396], ["Si", 0.8742, 0.1278, 0.0438], ["Si", 0.62, 0.8819, 0.0445], ["Si", 0.8773, 0.6253, 0.0441], ["Si", 0.9794, 0.2649, 0.9978], ["Si", 0.2792, 0.9672, 0.0016], ["Si", 0.9818, 0.7768, 0.0036], ["Si", 0.264, 0.4879, 0.0048], ["Si", 0.4695, 0.2784, 0.996], ["Si", 0.7692, 0.9829, 0.0014], ["Si", 0.4727, 0.7774, 0.0028], ["Si", 0.78, 0.4807, 0.999], ["Ta", 0.8588, 0.5697, 0.6027], ["N", 0.4796, 0.642, 0.663], ["Ta", 0.7636, 0.8294, 0.7695], ["N", 0.1765, 0.6251, 0.7928], ["O", 0.1212, 0.7951, 0.5737], ["O", 0.2752, 0.7063, 0.633], ["Ta", 0.2047, 0.1268, 0.6379], ["Ta", 0.6194, 0.5696, 0.8111], ["O", 0.2588, 0.4178, 0.8964], ["O", 0.6126, 0.5323, 0.7511], ["O", 0.7011, 0.2995, 0.8923], ["N", 0.7711, 0.5547, 0.6574], ["O", 0.2217, 0.2202, 0.4831], ["N", 0.4017, 0.722, 0.7481], ["O", 0.1713, 0.1899, 0.883], ["Ta", 0.3358, 0.6855, 0.8032], ["O", 0.7137, 0.4071, 0.8118], ["O", 0.2066, 0.7242, 0.4842], ["O", 0.9887, 0.2685, 0.527], ["O", 0.8804, 0.374, 0.9873], ["O", 0.7459, 0.5409, 0.953], ["Ta", 0.791, 0.9486, 0.8977], ["O", 0.9307, 0.5101, 0.8195], ["O", 0.8217, 0.8842, 0.8365], ["O", 0.2761, 0.6989, 0.9018], ["O", 0.697, 0.0648, 0.8674], ["O", 0.3424, 0.4192, 0.6431], ["Ta", 0.3671, 0.7637, 0.6917], ["O", 0.0437, 0.0282, 0.4878], ["Ta", 0.6702, 0.1436, 0.7277], ["O", 0.5201, 0.7642, 0.8962], ["Ta", 0.1044, 0.3489, 0.8703], ["O", 0.5133, 0.5181, 0.9126], ["O", 0.9297, 0.4143, 0.5875], ["O", 0.7592, 0.0025, 0.5522], ["Ta", 0.3783, 0.5618, 0.6142], ["O", 0.0378, 0.1992, 0.6488], ["N", 0.9634, 0.9804, 0.8945], ["Ta", 0.6296, 0.1123, 0.5281], ["O", 0.5187, 0.5187, 0.4859], ["O", 0.4621, 0.0171, 0.8953], ["O", 0.8305, 0.2205, 0.7145], ["Ta", 0.3994, 0.3051, 0.6967], ["O", 0.2346, 0.224, 0.6903], ["O", 0.0179, 0.2056, 0.9516], ["N", 0.736, 0.7296, 0.7187], ["O", 0.8049, 0.7402, 0.5874], ["O", 0.0474, 0.736, 0.8676], ["O", 0.5793, 0.7644, 0.55], ["O", 0.7242, 0.1948, 0.4843], ["N", 0.3384, 0.8453, 0.8339], ["Ta", 0.64, 0.6552, 0.9214], ["O", 0.5054, 0.5446, 0.5751], ["O", 0.5829, 0.2395, 0.5577], ["N", 0.4862, 0.1688, 0.7201], ["O", 0.366, 0.3913, 0.9805], ["O", 0.0303, 0.7398, 0.9552], ["N", 0.4692, 0.274, 0.8553], ["Ta", 0.422, 0.3805, 0.9066], ["O", 0.7047, 0.9857, 0.7479], ["Ta", 0.3732, 0.8594, 0.8993], ["Ta", 0.8003, 0.405, 0.8616], ["O", 0.2497, 0.5701, 0.5645], ["O", 0.385, 0.3629, 0.7529], ["O", 0.7308, 0.0249, 0.952], ["N", 0.9581, 0.8317, 0.7729], ["O", 0.633, 0.2191, 0.7803], ["Ta", 0.5639, 0.1602, 0.891], ["O", 0.1806, 0.7641, 0.6994], ["O", 0.9749, 0.6068, 0.5474], ["O", 0.6972, 0.6885, 0.4797], ["O", 0.5135, 0.0447, 0.4872], ["N", 0.8743, 0.8632, 0.4621], ["N", 0.971, 0.8449, 0.6795], ["O", 0.2155, 0.9463, 0.9034], ["N", 0.3748, 0.8692, 0.9723], ["N", 0.7579, 0.512, 0.5439], ["O", 0.8797, 0.8829, 0.993], ["N", 0.6574, 0.7335, 0.8032], ["O", 0.0368, 0.0691, 0.7318], ["Ta", 0.9158, 0.4396, 0.5245], ["O", 0.9393, 0.2942, 0.8638], ["Ta", 0.0534, 0.5061, 0.7797], ["O", 0.189, 0.5592, 0.9678], ["O", 0.1233, 0.9826, 0.8199], ["Ta", 0.8864, 0.6785, 0.691], ["Ta", 0.1223, 0.6402, 0.9176], ["O", 0.6485, 0.8871, 0.6383], ["Ta", 0.0007, 0.8733, 0.838], ["N", 0.867, 0.3885, 0.4628], ["Ta", 0.6171, 0.6022, 0.5262], ["Ta", 0.2948, 0.9917, 0.7985], ["Ta", 0.1077, 0.1553, 0.5206], ["Ta", 0.449, 0.2175, 0.7888], ["O", 0.1781, 0.1329, 0.5754], ["O", 0.7584, 0.7861, 0.916], ["O", 0.2804, 0.1697, 0.7967], ["O", 0.6509, 0.1219, 0.6631], ["Ta", 0.0015, 0.222, 0.7076], ["O", 0.1796, 0.0512, 0.9751], ["O", 0.3827, 0.1381, 0.633], ["O", 0.9698, 0.5892, 0.7313], ["N", 0.4978, 0.2427, 0.9427], ["O", 0.3715, 0.372, 0.4491], ["O", 0.0372, 0.4953, 0.8994], ["O", 0.1443, 0.3796, 0.8148], ["Ta", 0.6888, 0.8651, 0.581], ["Ta", 0.1357, 0.6636, 0.5356], ["O", 0.0515, 0.5122, 0.4852], ["O", 0.5528, 0.4005, 0.6826], ["Ta", 0.0677, 0.8938, 0.7292], ["O", 0.3715, 0.8752, 0.4544], ["N", 0.9995, 0.641, 0.6353], ["Ta", 0.1055, 0.7786, 0.6385], ["O", 0.4509, 0.5645, 0.826], ["O", 0.2448, 0.9387, 0.7446], ["O", 0.5397, 0.0012, 0.579], ["O", 0.5689, 0.6918, 0.9759], ["O", 0.0482, 0.3619, 0.7369], ["Ta", 0.6179, 0.5595, 0.6916], ["O", 0.4352, 0.9163, 0.676], ["Ta", 0.1044, 0.0704, 0.9197], ["O", 0.7158, 0.5673, 0.8695], ["O", 0.1736, 0.9655, 0.6477], ["O", 0.4668, 0.0428, 0.7973], ["Ta", 0.5255, 0.0284, 0.6396]]}, "structure_after_r2scan": {"lattice_angstrom": [[10.88, 0.0, 0.0], [0.0, 10.88, 0.0], [0.0, 0.0, 30.951]], "sites_fractional": [["Si", 0.9729, 0.9668, 0.4408], ["Si", 0.2732, 0.2757, 0.4328], ["Si", 0.9831, 0.4786, 0.4357], ["Si", 0.2683, 0.7756, 0.4375], ["Si", 0.4715, 0.9827, 0.4408], ["Si", 0.774, 0.2723, 0.4414], ["Si", 0.4777, 0.4793, 0.4369], ["Si", 0.7715, 0.7679, 0.4412], ["Si", 0.1236, 0.3747, 0.3922], ["Si", 0.3752, 0.123, 0.3942], ["Si", 0.1223, 0.8774, 0.3954], ["Si", 0.3752, 0.6286, 0.3959], ["Si", 0.628, 0.3737, 0.397], ["Si", 0.8781, 0.1251, 0.3986], ["Si", 0.6244, 0.8766, 0.3995], ["Si", 0.8751, 0.6273, 0.396], ["Si", 0.9982, 0.2452, 0.351], ["Si", 0.2475, 0.0001, 0.3509], ["Si", 0.0009, 0.749, 0.3514], ["Si", 0.2506, 0.5041, 0.3509], ["Si", 0.503, 0.2499, 0.3516], ["Si", 0.7484, 0.0021, 0.3536], ["Si", 0.5032, 0.753, 0.3524], ["Si", 0.7506, 0.5005, 0.352], ["Si", 0.125, 0.125, 0.3076], ["Si", 0.375, 0.375, 0.3076], ["Si", 0.125, 0.625, 0.3076], ["Si", 0.375, 0.875, 0.3076], ["Si", 0.625, 0.125, 0.3076], ["Si", 0.875, 0.375, 0.3076], ["Si", 0.625, 0.625, 0.3076], ["Si", 0.875, 0.875, 0.3076], ["Si", 0.0, 0.0, 0.2636], ["Si", 0.25, 0.25, 0.2636], ["Si", 0.0, 0.5, 0.2636], ["Si", 0.25, 0.75, 0.2636], ["Si", 0.5, 0.0, 0.2636], ["Si", 0.75, 0.25, 0.2636], ["Si", 0.5, 0.5, 0.2636], ["Si", 0.75, 0.75, 0.2636], ["Si", 0.125, 0.375, 0.2197], ["Si", 0.375, 0.125, 0.2197], ["Si", 0.125, 0.875, 0.2197], ["Si", 0.375, 0.625, 0.2197], ["Si", 0.625, 0.375, 0.2197], ["Si", 0.875, 0.125, 0.2197], ["Si", 0.625, 0.875, 0.2197], ["Si", 0.875, 0.625, 0.2197], ["Si", 0.0, 0.25, 0.1758], ["Si", 0.25, 0.0, 0.1758], ["Si", 0.0, 0.75, 0.1758], ["Si", 0.25, 0.5, 0.1758], ["Si", 0.5, 0.25, 0.1758], ["Si", 0.75, 0.0, 0.1758], ["Si", 0.5, 0.75, 0.1758], ["Si", 0.75, 0.5, 0.1758], ["Si", 0.125, 0.125, 0.1318], ["Si", 0.375, 0.375, 0.1318], ["Si", 0.125, 0.625, 0.1318], ["Si", 0.375, 0.875, 0.1318], ["Si", 0.625, 0.125, 0.1318], ["Si", 0.875, 0.375, 0.1318], ["Si", 0.625, 0.625, 0.1318], ["Si", 0.875, 0.875, 0.1318], ["Si", 0.0024, 0.0008, 0.0874], ["Si", 0.2511, 0.2446, 0.0873], ["Si", 0.0029, 0.4986, 0.0871], ["Si", 0.2485, 0.7465, 0.0896], ["Si", 0.5024, 0.0046, 0.0884], ["Si", 0.7445, 0.252, 0.0867], ["Si", 0.5016, 0.5014, 0.087], ["Si", 0.7476, 0.7493, 0.087], ["Si", 0.1228, 0.3639, 0.0431], ["Si", 0.379, 0.1224, 0.0419], ["Si", 0.1321, 0.8722, 0.0451], ["Si", 0.3727, 0.6273, 0.0449], ["Si", 0.6225, 0.3789, 0.0394], ["Si", 0.8714, 0.1255, 0.0444], ["Si", 0.6193, 0.8782, 0.0439], ["Si", 0.8764, 0.6241, 0.0432], ["Si", 0.9737, 0.2626, 0.9986], ["Si", 0.28, 0.9684, 0.0006], ["Si", 0.9811, 0.7753, 0.0029], ["Si", 0.2607, 0.484, 0.0041], ["Si", 0.4714, 0.275, 0.9966], ["Si", 0.7687, 0.9802, 0.0016], ["Si", 0.4715, 0.7754, 0.0013], ["Si", 0.7778, 0.48, 0.9982], ["Ta", 0.8398, 0.5613, 0.5991], ["N", 0.4623, 0.6113, 0.6615], ["Ta", 0.7678, 0.841, 0.7699], ["N", 0.1762, 0.6245, 0.7874], ["O", 0.117, 0.7775, 0.5703], ["O", 0.2582, 0.677, 0.6322], ["Ta", 0.1935, 0.1161, 0.6303], ["Ta", 0.6201, 0.5696, 0.8063], ["O", 0.258, 0.4287, 0.8909], ["O", 0.6133, 0.5324, 0.7451], ["O", 0.7022, 0.2976, 0.888], ["N", 0.7565, 0.5558, 0.6558], ["O", 0.2164, 0.229, 0.4799], ["N", 0.3996, 0.7223, 0.7458], ["O", 0.1712, 0.1991, 0.8846], ["Ta", 0.3348, 0.6863, 0.8003], ["O", 0.7128, 0.4038, 0.8073], ["O", 0.2067, 0.7201, 0.4824], ["O", 0.9786, 0.2646, 0.5252], ["O", 0.8778, 0.3729, 0.9863], ["O", 0.7416, 0.5383, 0.9516], ["Ta", 0.7896, 0.9475, 0.8983], ["O", 0.9308, 0.5077, 0.8151], ["O", 0.8238, 0.8844, 0.8377], ["O", 0.273, 0.7013, 0.9014], ["O", 0.6932, 0.0607, 0.8677], ["O", 0.3383, 0.389, 0.6351], ["Ta", 0.3592, 0.7449, 0.688], ["O", 0.0466, 0.0246, 0.4848], ["Ta", 0.6771, 0.1427, 0.7189], ["O", 0.5166, 0.7619, 0.8941], ["Ta", 0.1016, 0.3522, 0.8657], ["O", 0.5082, 0.5149, 0.9112], ["O", 0.9175, 0.4107, 0.5875], ["O", 0.7409, 0.9899, 0.5469], ["Ta", 0.3646, 0.5395, 0.6092], ["O", 0.0321, 0.1947, 0.6424], ["N", 0.9625, 0.9817, 0.8949], ["Ta", 0.6233, 0.1176, 0.5268], ["O", 0.5201, 0.5287, 0.4845], ["O", 0.4592, 0.0179, 0.8935], ["O", 0.8351, 0.2271, 0.7096], ["Ta", 0.3939, 0.2641, 0.6849], ["O", 0.2188, 0.2038, 0.687], ["O", 0.0094, 0.1984, 0.9526], ["N", 0.7433, 0.7587, 0.7176], ["O", 0.7461, 0.7091, 0.5754], ["O", 0.0485, 0.7348, 0.8665], ["O", 0.539, 0.7732, 0.5413], ["O", 0.7207, 0.2, 0.4839], ["N", 0.336, 0.846, 0.832], ["Ta", 0.638, 0.653, 0.9192], ["O", 0.4994, 0.5451, 0.5737], ["O", 0.581, 0.242, 0.5586], ["N", 0.4953, 0.1276, 0.6981], ["O", 0.3636, 0.3858, 0.9783], ["O", 0.0311, 0.7352, 0.9547], ["N", 0.4663, 0.2749, 0.8562], ["Ta", 0.4128, 0.3816, 0.9089], ["O", 0.7157, 0.0031, 0.7508], ["Ta", 0.3716, 0.8617, 0.8992], ["Ta", 0.8002, 0.4041, 0.857], ["O", 0.2379, 0.5507, 0.5603], ["O", 0.3831, 0.3203, 0.7428], ["O", 0.7275, 0.0235, 0.9522], ["N", 0.9596, 0.8376, 0.774], ["O", 0.6034, 0.2318, 0.765], ["Ta", 0.5647, 0.1613, 0.8917], ["O", 0.1777, 0.7633, 0.6963], ["O", 0.9619, 0.6018, 0.5451], ["O", 0.7027, 0.694, 0.481], ["O", 0.5056, 0.0527, 0.4861], ["N", 0.8774, 0.8631, 0.459], ["N", 0.9725, 0.8416, 0.6782], ["O", 0.2138, 0.949, 0.9017], ["N", 0.3749, 0.8695, 0.9704], ["N", 0.7487, 0.4949, 0.5396], ["O", 0.8796, 0.8814, 0.991], ["N", 0.6598, 0.732, 0.7999], ["O", 0.0299, 0.0666, 0.7275], ["Ta", 0.9079, 0.4356, 0.5225], ["O", 0.9392, 0.292, 0.8586], ["Ta", 0.0521, 0.506, 0.7743], ["O", 0.1872, 0.5496, 0.9653], ["O", 0.1208, 0.9901, 0.8201], ["Ta", 0.8734, 0.682, 0.688], ["Ta", 0.121, 0.6369, 0.9163], ["O", 0.6254, 0.8656, 0.6339], ["Ta", 0.0027, 0.8766, 0.8391], ["N", 0.8693, 0.3889, 0.4597], ["Ta", 0.6166, 0.6106, 0.5256], ["Ta", 0.2907, 0.9925, 0.7978], ["Ta", 0.1023, 0.1575, 0.5156], ["Ta", 0.4412, 0.2243, 0.7932], ["O", 0.1761, 0.1298, 0.5691], ["O", 0.7563, 0.7828, 0.9149], ["O", 0.2744, 0.1703, 0.8001], ["O", 0.6831, 0.0829, 0.6589], ["Ta", 0.0086, 0.2217, 0.7021], ["O", 0.1882, 0.058, 0.973], ["O", 0.3696, 0.1321, 0.63], ["O", 0.9614, 0.5922, 0.7279], ["N", 0.5021, 0.2396, 0.9433], ["O", 0.3736, 0.3764, 0.4487], ["O", 0.0321, 0.4939, 0.896], ["O", 0.1445, 0.3809, 0.8102], ["Ta", 0.6526, 0.8612, 0.5743], ["Ta", 0.128, 0.6482, 0.5302], ["O", 0.0509, 0.5143, 0.4835], ["O", 0.5537, 0.3638, 0.6762], ["Ta", 0.0651, 0.8927, 0.7281], ["O", 0.3685, 0.8781, 0.4538], ["N", 0.9716, 0.6525, 0.6291], ["Ta", 0.1002, 0.7724, 0.6345], ["O", 0.4511, 0.5626, 0.8204], ["O", 0.2395, 0.9403, 0.7441], ["O", 0.5297, 0.0082, 0.5799], ["O", 0.5662, 0.6913, 0.9731], ["O", 0.0534, 0.3647, 0.731], ["Ta", 0.602, 0.5241, 0.6857], ["O", 0.4162, 0.8967, 0.6694], ["Ta", 0.1038, 0.075, 0.9196], ["O", 0.7097, 0.5632, 0.866], ["O", 0.1609, 0.9533, 0.6371], ["O", 0.4635, 0.0522, 0.7946], ["Ta", 0.5251, 0.0178, 0.6429]]}, "definitions": "The barrier for holes is the channel's valence edge less the insulator's, and that for electrons is the insulator's conduction edge less the channel's. By our own rule, the glass's valence edge passes over one filled level for every 20 anions, which in oxides usually puts it 0.2 to 0.7 eV under the highest, and with nitrogen can put it further. Its conduction edge passes over up to as many empty levels that are spread over fewer than ten atoms.", "run_times": ["r²SCAN and HSE06 on the channel's crystal in our DFT code (8 atoms): 26 s on 16 vCPUs (Intel Xeon).", "melt, quench and vibrations of the glass with PET-MAD, 6 runs (98 atoms): 875 to 1,927 s each on 4 vCPUs (AMD EPYC, Intel Xeon).", "r²SCAN relaxation of the glass in our DFT code, 6 runs (98 atoms): 231 to 606 s each on 16 vCPUs (AMD EPYC, Intel Xeon).", "levels of the glass in our DFT code, once with HSE06 and twice with dielectric-dependent PBE0, 6 runs (98 atoms): 158 to 317 s each on 16 vCPUs (AMD EPYC).", "melt and quench of the insulator on the channel with PET-MAD, 10 runs (214 atoms): 922 to 1,298 s each on 16 vCPUs (AMD EPYC).", "r²SCAN relaxation of the stack in our DFT code, 10 runs (214 atoms): 114 to 263 s each on 16 vCPUs (AMD EPYC, Intel Xeon)."]}